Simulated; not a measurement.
{"formula": "Mg3FeSi2O8", "space_group": "P2_1/c", "property": "Bader charges", "method": {"name": "r²SCAN+U (U = 2.5 eV on Fe), with Bader's analysis of the density", "program": "our DFT code", "known_error": "In our tests on over 100 crystals, our DFT code's and VASP's mean charges of an element differed by 0.01 e in the median, and by about 0.3 e at most, in perchlorates, where our DFT code's match a calculation with all the electrons."}, "notes": ["A Bader charge is not an oxidation state: in a salt it's usually smaller, and in an alloy it also counts how the atoms share the space.", "Our own script averages the atoms' charges, and gives any maximum of the density on a bond between two like atoms of a non-metal or metalloid to those atoms.", "The remaining notes are on the crystal's structure and ground state.", "In our tests on oxides, the gap in r²SCAN with a U missed measured ones by 0.5 eV on average, and was about as often too wide as too narrow.", "r²SCAN+U can choose the wrong magnetic order, or give one to a crystal that really has none."], "caution": "The crystal's structure or ground state is in some doubt; see the notes after the results.", "values": {"mean_charges_e": {"Mg": 1.77, "Fe": 1.46, "Si": 3.3, "O": -1.67}, "mean_basin_volumes_Å3": {"Mg": 4.8, "Fe": 9.9, "Si": 2.8, "O": 14.7}}, "structure": {"cell": {"a": 4.791, "b": 10.253, "c": 7.624, "beta": 128.26}, "sites": [["Mg", "2a", 0, 0, 0], ["Mg", "4e", 0.2567, 0.2226, 0.7489], ["Fe", "2d", 0.5, 0, 0.5], ["Si", "4e", 0.182, 0.5962, 0.2536], ["O", "4e", 0.0409, 0.0515, 0.7522], ["O", "4e", 0.1747, 0.1682, 0.4608], ["O", "4e", 0.248, 0.6626, 0.4718], ["O", "4e", 0.479, 0.0947, 0.2462]], "relaxed_in": "r²SCAN+U (U = 2.5 eV on Fe)", "starting_structure": "a calculated one from the Materials Project"}, "ground_state": {"method": "r²SCAN+U", "program": "our DFT code", "energy_above_hull_meV_per_atom": 2, "magnetic_order": "ferromagnetic", "kind_of_order_is_decided_in_this_method": false}, "notes_on_the_results": {"notes": ["The remaining notes are on the crystal's structure and ground state.", "The magnetic order is undecided, since the lowest states are too close to rank with confidence.", "The gap depends on the order: in r²SCAN+U and on the same k-points, another state, with opposed spins and no net moment, has a gap that is 0.08 eV wider."]}, "run_times": {"this_property": ["Our DFT code, r²SCAN+U single point with Bader charges (28 atoms, 128 k-points, spin-polarised): 38 s on 16 vCPUs (AMD EPYC)."]}}